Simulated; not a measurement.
{"series": "Scattering at Cu3Al(100), with adsorbed oxygen", "what_changes": "its amount", "about": "These values are gathered from the members' own records, and the series may have further members that aren't given here. A pair of members is compared in the methods that have both. The methods disagree on it if two put it in opposite orders, each by more than any stated margin, and it's otherwise too close to tell if one is within that margin. Signs are counted likewise. A percentage is null where the mean size is within the margin. Agreement between methods doesn't show that they're right.", "quantities": [{"quantity": "drift_lost", "methods_and_checks": ["Plane-wave PAW DFT in the DFT code gave the probabilities with which the face reflects each Bloch state at the Fermi level of a half-infinite crystal into each other one. Boltzmann's equation then gave what that costs a current along the face, with the crystal's own band velocities and one mean free path for all states. Nothing is fitted. Structures were relaxed in r²SCAN (with rVV10 under a sheet), in cells about 1 nm wide, but for steps and ordered layers. A learned potential first relaxed any defects and roughness, and annealed or melted any cover that was laid at random, which may have ordered. All methods share those structures. Faces and their endings were chosen by their geometry, and not by their energies. drift_lost is 0 for a face that keeps every electron's velocity along it, and 1 for a diffuse one, and it passes 1 where electrons are turned back. One minus it is the specularity that gives a thick film the same resistivity under Fuchs' boundary condition on this crystal's own Fermi surface. That isn't the one that the free-electron formula would fit, nor the share that keeps its wavevector. The added resistivity times the thickness is for one such face on a film that is much thicker than the mean free path, and doesn't depend on that path. Both are means over the current's directions in the face, unless one is named. A point defect's cross-section is the rise in drift_lost over the flat bare face's, times the area for each defect. The atoms are frozen. Left out are roughness on scales beyond the cell, any conduction by surface states or by a covering layer itself, collisions while an electron lingers at the face, and a thin film's own quantised bands. This method missed its lab check. The main method differed from 14 measured rises in resistivity of thin single-crystal films, of 6 elemental metals, by a factor of 1.8 on average (all too low), with a guessed roughness or cover and the other face diffuse. In the one magnet it was over fourfold too low. It differed from 12 measured effects of covering or roughening a face by a factor of 2.0 on average, and on differences between one metal's covers did hardly better than predicting none. Nearly all of those measurements are from one laboratory. No compound has a firm check. Earlier calculations of scattering at faces missed too. For adsorbates in eight small cells, a cutoff of 570 eV, a thicker slab and a denser self-consistent mesh each moved drift_lost by at most 1.5%, four times the summed k-points by at most 3% (but one bare face's by 7%), and a deeper and finer relaxation by at most 6%. Cells 1.5 times as wide moved it by at most 3% for four rough faces and by +13% for an oxidised one, and raised four lone adsorbates' cross-sections by 0 to 23%. A smearing of 0.2 eV can itself change a face's reflections. Quantum wave packets, in tight-binding models fitted to DFT, were run on wide unrelaxed films 4 to 10 nm thick, with a lifetime of 15 fs. Their rise over the bulk's resistivity was the following multiple of this model's for the same finite film: 1.07 to 1.4 for rough Cu(111) and Cu(100), 1.4 to 1.6 for rough Rh(111), 1.6 to 2.4 for rough Mo(100), 0.8 to 0.9 for flat Cu(111), 1.2 to 1.3 for flat Rh(111), and 1.6 to 1.9 for flat Mo(100). On flat Cu(100) they gave a rise of 2 to 4%, where this model gives under 0.5%."], "members": [{"member": "flat and bare", "r²SCAN": 0.105, "LAK": 0.104}, {"member": "one adsorbed O in the cell", "note": "It has one in each 92 Å².", "r²SCAN": 0.44, "PBEsol": 0.436, "LAK": 0.438}, {"member": "about 8 O atoms on each nm², laid at random and annealed", "r²SCAN": 0.698, "PBEsol": 0.688, "LAK": 0.697}, {"member": "about 16 O atoms on each nm², laid at random and annealed", "r²SCAN": 0.772, "PBEsol": 0.757, "LAK": 0.771}]}]}